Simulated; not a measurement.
{"material": "Co(0001) on B-ended VB₂(0001) (aluminium diboride structure)", "family": "metal films on ceramics with which they would react", "design": {"metal": "Co(0001)", "substrate": "VB2(0001):B"}, "interface": "Co(0001) on B-ended VB₂(0001) (aluminium diboride structure)", "metal_structure": "hcp", "model": "A clean film on a clean face, at 0 K. It is strained to a common cell with at least six of its atoms to a layer, and never to a smaller one or a multiple of that, even where the two lattices match, so it usually meets the face at many different sites. The work of adhesion is the work to part them, or twice the metal's surface energy if that is less. The contact angle follows from it by the Young–Dupré equation.", "method": "r²SCAN+rVV10 with PAW at 450 eV, in the DFT code. The learned potential PET-MAD searched for the face's reconstruction and the film's placing, and DFT relaxed the lowest that it found, with the ceramic's lower half held and the film's outer layers rigid. There is no dipole correction. Each material's crystal and surface energy, and an insulator's band edges, were calculated once beforehand, and aren't among this design's timed runs.", "check_against_measurements": {"summary": "This method failed its check. On 45 pairs that would react, changes in the work of adhesion were 1.3 J/m² from those of liquid drops, mostly read at second hand, where 0.45 was allowed and predicting none gives 0.94. Under half of the large changes had the right sign. The drops' works were divided by 0.78, for temperature. A real drop lies on the products of its reaction, while this film lies on the unreacted crystal. The angle was not scored, and the height and any barrier are unchecked.", "properties": {}}, "warnings": ["The pair was screened for reactions by a potential with no spin, which can miss this metal's."], "caution": "Some of these results are doubtful; see the notes after them.", "work_of_adhesion_J_per_m2": 4.49, "work_to_part_J_per_m2": 4.49, "work_to_part_before_sides_relax_J_per_m2": 4.95, "work_to_part_by_PET_MAD_J_per_m2": 5.27, "given_back_as_sides_relax_J_per_m2": {"film": 0.32, "ceramic": 0.14}, "contact_angle_degrees": 40, "metal_surface_energy_J_per_m2": 2.55, "ceramic_surface_energy_mean_of_both_faces_J_per_m2": 3.79, "first_layer_above_highest_ceramic_atom_angstrom": 1.68, "first_layer_to_nearest_ceramic_atom": {"Co–B": {"least_angstrom": 2.02, "mean_angstrom": 2.08, "film_atoms": 13, "film_atoms_near_the_least": 13, "near_means_within_angstrom": 0.35}, "Co–V": {"least_angstrom": 2.87, "mean_angstrom": 3.52, "film_atoms": 13, "film_atoms_near_the_least": 2, "near_means_within_angstrom": 0.35}}, "in_the_top_angstrom_of_a_cell_of_the_bare_face": "2 B", "area_angstrom2": 69.4, "film_principal_strains": [0.0072, 0.0072], "angle_as_laid_between_film_shortest_in_plane_bond_and_face_shortest_repeat_degrees": 13.9, "k_mesh": [3, 3, 1], "structure_relaxed_by_PET_MAD": {"cell_angstrom": [[8.95, 0.0, 0.0], [4.475, 7.751, 0.0], [0.0, 0.0, 26.007]], "elements": ["B", "B", "B", "B", "B", "B", "B", "B", "B", "B", "B", "B", "B", "B", "B", "B", "B", "B", "V", "V", "V", "V", "V", "V", "V", "V", "V", "B", "B", "B", "B", "B", "B", "B", "B", "B", "B", "B", "B", "B", "B", "B", "B", "B", "B", "V", "V", "V", "V", "V", "V", "V", "V", "V", "B", "B", "B", "B", "B", "B", "B", "B", "B", "B", "B", "B", "B", "B", "B", "B", "B", "B", "V", "V", "V", "V", "V", "V", "V", "V", "V", "Co", "Co", "Co", "Co", "Co", "Co", "Co", "Co", "Co", "Co", "Co", "Co", "Co", "Co", "Co", "Co", "Co", "Co", "Co", "Co", "Co", "Co", "Co", "Co", "Co", "Co", "Co", "Co", "Co", "Co", "Co", "Co", "Co", "Co", "Co", "Co", "Co", "Co", "Co", "Co", "Co", "Co", "Co", "Co", "Co", "Co", "Co", "Co", "Co", "Co", "Co", "Co"], "positions_angstrom": [[4.458, 6.061, 13.016], [1.483, 0.768, 12.929], [2.885, 3.443, 12.906], [7.543, 6.013, 12.857], [4.521, 0.903, 12.91], [5.915, 3.521, 12.851], [10.522, 6.029, 12.931], [7.446, 0.854, 12.937], [8.919, 3.416, 12.734], [6.021, 6.812, 12.865], [2.948, 1.696, 12.903], [4.393, 4.329, 12.863], [9.042, 6.905, 12.894], [5.99, 1.817, 12.924], [7.471, 4.281, 13.035], [11.956, 6.904, 12.71], [8.961, 1.704, 12.928], [10.347, 4.303, 12.93], [4.484, 7.751, 11.36], [1.484, 2.573, 11.384], [2.976, 5.165, 11.352], [7.464, 7.747, 11.394], [4.467, 2.592, 11.394], [5.966, 5.17, 11.366], [10.446, 7.765, 11.376], [7.448, 2.585, 11.362], [8.955, 5.171, 11.354], [4.476, 6.028, 9.876], [1.495, 0.86, 9.87], [2.982, 3.442, 9.868], [7.459, 6.032, 9.867], [4.473, 0.865, 9.87], [5.963, 3.446, 9.868], [10.441, 6.033, 9.869], [7.458, 0.864, 9.87], [8.948, 3.445, 9.856], [5.97, 6.892, 9.869], [2.984, 1.721, 9.871], [4.474, 4.304, 9.868], [8.95, 6.895, 9.868], [5.962, 1.726, 9.87], [7.457, 4.308, 9.879], [11.934, 6.892, 9.854], [8.95, 1.722, 9.87], [10.441, 4.303, 9.869], [0.0, 0.0, 8.37], [1.492, 2.584, 8.37], [2.983, 5.167, 8.37], [2.983, 0.0, 8.37], [4.475, 2.584, 8.37], [5.967, 5.167, 8.37], [5.967, 0.0, 8.37], [7.458, 2.584, 8.37], [8.95, 5.167, 8.37], [4.474, 6.029, 6.822], [1.49, 0.862, 6.822], [2.982, 3.446, 6.822], [7.457, 6.029, 6.822], [4.474, 0.862, 6.822], [5.965, 3.446, 6.822], [10.44, 6.029, 6.822], [7.457, 0.862, 6.822], [8.949, 3.446, 6.822], [5.965, 6.891, 6.821], [2.982, 1.723, 6.821], [4.474, 4.307, 6.821], [8.949, 6.891, 6.821], [5.965, 1.723, 6.821], [7.457, 4.307, 6.821], [11.932, 6.891, 6.821], [8.949, 1.723, 6.821], [10.441, 4.307, 6.821], [8.948, 0.001, 5.5], [10.44, 2.584, 5.5], [11.932, 5.168, 5.5], [2.981, 0.001, 5.5], [4.473, 2.584, 5.5], [5.965, 5.168, 5.5], [5.965, 0.001, 5.5], [7.456, 2.584, 5.5], [8.948, 5.168, 5.5], [1.592, 1.984, 14.515], [4.23, 2.611, 14.165], [4.743, 4.944, 14.733], [5.362, 7.266, 14.668], [6.55, 3.12, 14.672], [7.132, 5.462, 14.724], [7.697, 7.77, 14.161], [8.886, 3.732, 14.66], [9.576, 6.079, 14.699], [10.314, 8.428, 14.562], [11.299, 4.344, 14.688], [11.971, 6.694, 14.645], [8.19, 1.322, 14.753], [6.488, 8.322, 16.518], [4.377, 1.131, 16.484], [5.082, 3.466, 16.561], [5.783, 5.926, 16.63], [6.773, 1.708, 16.611], [7.505, 4.102, 16.63], [8.158, 6.538, 16.575], [9.255, 2.346, 16.61], [9.909, 4.705, 16.627], [10.573, 7.092, 16.599], [2.708, 2.899, 16.544], [3.373, 5.302, 16.624], [12.991, 7.686, 16.63], [1.642, 1.929, 18.504], [4.052, 2.525, 18.504], [4.741, 4.91, 18.504], [5.429, 7.295, 18.504], [6.462, 3.121, 18.504], [7.15, 5.506, 18.504], [7.839, 7.891, 18.504], [8.872, 3.718, 18.504], [9.56, 6.103, 18.504], [10.248, 8.488, 18.504], [11.281, 4.314, 18.504], [11.97, 6.699, 18.504], [8.183, 1.333, 18.504], [6.462, 8.289, 20.507], [4.396, 1.134, 20.507], [5.085, 3.519, 20.507], [5.773, 5.904, 20.507], [6.806, 1.73, 20.507], [7.495, 4.115, 20.507], [8.183, 6.5, 20.507], [9.216, 2.326, 20.507], [9.904, 4.711, 20.507], [10.593, 7.096, 20.507], [2.675, 2.923, 20.507], [3.364, 5.308, 20.507], [13.002, 7.692, 20.507]]}, "structure_relaxed_by_DFT": {"cell_angstrom": [[8.95, 0.0, 0.0], [4.475, 7.751, 0.0], [0.0, 0.0, 26.007]], "elements": ["B", "B", "B", "B", "B", "B", "B", "B", "B", "B", "B", "B", "B", "B", "B", "B", "B", "B", "V", "V", "V", "V", "V", "V", "V", "V", "V", "B", "B", "B", "B", "B", "B", "B", "B", "B", "B", "B", "B", "B", "B", "B", "B", "B", "B", "V", "V", "V", "V", "V", "V", "V", "V", "V", "B", "B", "B", "B", "B", "B", "B", "B", "B", "B", "B", "B", "B", "B", "B", "B", "B", "B", "V", "V", "V", "V", "V", "V", "V", "V", "V", "Co", "Co", "Co", "Co", "Co", "Co", "Co", "Co", "Co", "Co", "Co", "Co", "Co", "Co", "Co", "Co", "Co", "Co", "Co", "Co", "Co", "Co", "Co", "Co", "Co", "Co", "Co", "Co", "Co", "Co", "Co", "Co", "Co", "Co", "Co", "Co", "Co", "Co", "Co", "Co", "Co", "Co", "Co", "Co", "Co", "Co", "Co", "Co", "Co", "Co", "Co", "Co"], "positions_angstrom": [[4.463, 6.041, 13.027], [1.478, 0.807, 12.923], [2.908, 3.45, 12.891], [7.515, 6.017, 12.867], [4.501, 0.891, 12.871], [5.937, 3.494, 12.86], [10.501, 6.04, 12.944], [7.46, 0.87, 12.96], [8.925, 3.442, 12.748], [6.001, 6.843, 12.869], [2.957, 1.706, 12.87], [4.421, 4.326, 12.871], [9.022, 6.895, 12.886], [5.977, 1.786, 12.91], [7.463, 4.301, 13.015], [11.953, 6.906, 12.748], [8.948, 1.728, 12.953], [10.377, 4.309, 12.919], [4.483, 7.751, 11.36], [1.485, 2.571, 11.367], [2.978, 5.168, 11.353], [7.465, 7.754, 11.366], [4.466, 2.59, 11.366], [5.966, 5.168, 11.36], [10.448, 7.771, 11.368], [7.454, 2.584, 11.354], [8.95, 5.175, 11.349], [4.475, 6.029, 9.87], [1.495, 0.86, 9.862], [2.983, 3.444, 9.861], [7.457, 6.033, 9.864], [4.473, 0.865, 9.858], [5.963, 3.445, 9.864], [10.441, 6.032, 9.865], [7.461, 0.863, 9.864], [8.949, 3.446, 9.859], [5.97, 6.893, 9.866], [2.984, 1.722, 9.858], [4.475, 4.306, 9.864], [8.949, 6.894, 9.861], [5.963, 1.727, 9.862], [7.458, 4.309, 9.867], [11.934, 6.891, 9.861], [8.948, 1.722, 9.865], [10.442, 4.306, 9.864], [0.0, 0.0, 8.37], [1.492, 2.584, 8.37], [2.983, 5.167, 8.37], [2.983, 0.0, 8.37], [4.475, 2.584, 8.37], [5.967, 5.167, 8.37], [5.967, 0.0, 8.37], [7.458, 2.584, 8.37], [8.95, 5.167, 8.37], [4.474, 6.029, 6.822], [1.49, 0.862, 6.822], [2.982, 3.446, 6.822], [7.457, 6.029, 6.822], [4.474, 0.862, 6.822], [5.965, 3.446, 6.822], [10.44, 6.029, 6.822], [7.457, 0.862, 6.822], [8.949, 3.446, 6.822], [5.965, 6.891, 6.821], [2.982, 1.723, 6.821], [4.474, 4.307, 6.821], [8.949, 6.891, 6.821], [5.965, 1.723, 6.821], [7.457, 4.307, 6.821], [11.932, 6.891, 6.821], [8.949, 1.723, 6.821], [10.441, 4.307, 6.821], [8.948, 0.001, 5.5], [10.44, 2.584, 5.5], [11.932, 5.168, 5.5], [2.981, 0.001, 5.5], [4.473, 2.584, 5.5], [5.965, 5.168, 5.5], [5.965, 0.001, 5.5], [7.456, 2.584, 5.5], [8.948, 5.168, 5.5], [1.653, 1.944, 14.681], [4.207, 2.594, 14.257], [4.704, 4.918, 14.863], [5.383, 7.235, 14.792], [6.515, 3.122, 14.805], [7.155, 5.464, 14.855], [7.702, 7.77, 14.229], [8.89, 3.688, 14.767], [9.563, 6.113, 14.826], [10.281, 8.453, 14.683], [11.282, 4.319, 14.801], [11.973, 6.697, 14.758], [8.214, 1.305, 14.891], [6.492, 8.289, 16.624], [4.384, 1.131, 16.565], [5.082, 3.473, 16.686], [5.774, 5.888, 16.753], [6.799, 1.704, 16.73], [7.518, 4.096, 16.74], [8.171, 6.542, 16.694], [9.263, 2.324, 16.728], [9.906, 4.708, 16.731], [10.6, 7.102, 16.714], [2.726, 2.908, 16.648], [3.357, 5.312, 16.746], [13.019, 7.667, 16.759], [1.652, 1.923, 18.74], [4.062, 2.519, 18.74], [4.75, 4.904, 18.74], [5.439, 7.289, 18.74], [6.472, 3.115, 18.74], [7.16, 5.5, 18.74], [7.848, 7.885, 18.74], [8.881, 3.712, 18.74], [9.57, 6.097, 18.74], [10.258, 8.482, 18.74], [11.291, 4.308, 18.74], [11.979, 6.693, 18.74], [8.193, 1.327, 18.74], [6.472, 8.283, 20.744], [4.406, 1.128, 20.744], [5.094, 3.513, 20.744], [5.783, 5.898, 20.744], [6.816, 1.724, 20.744], [7.504, 4.109, 20.744], [8.193, 6.494, 20.744], [9.225, 2.32, 20.744], [9.914, 4.705, 20.744], [10.602, 7.09, 20.744], [2.685, 2.917, 20.744], [3.373, 5.302, 20.744], [13.012, 7.686, 20.744]]}, "notes_on_the_results": {"warnings": ["Some of the ceramic's atoms have moments in the joined cell, so its bare slab was relaxed with spin too, from those moments. That lowered it by 0.10 J/m², with moments that ended at up to 0.90 μB. The work to part allows for this, though only roughly, since the two cells' moments needn't be arranged alike. The ceramic's surface energy doesn't.", "By PET-MAD's energies of known phases, these two would react, by 0.18 eV an atom. This is their contact before any new phase has grown."]}, "run_times": ["search of a film's placings with PET-MAD (133 atoms): 98 s on 16 vCPUs (AMD EPYC).", "r²SCAN+rVV10 relaxation of a slab (133 atoms): 551 s on 60 vCPUs (Intel Xeon).", "r²SCAN+rVV10 relaxation of a slab, 5 runs (52 to 81 atoms): 32 to 1,629 s each on 16 vCPUs (AMD EPYC, Intel Xeon)."]}